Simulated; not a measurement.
{"material": "amorphous SiO₂/largely crystalline HfO₂ with an oxide layer of 50% Ho and 50% Tl", "family": "dipole layers between amorphous silica and largely crystalline hafnia", "design": {"dopant": "Ho", "codopant": "Tl", "share": 50}, "added_cations_1e14_per_cm2": {"Ho": 3.63, "Tl": 3.63}, "method": "Learned potentials made this structure. NEP89 quenched the two films, and PET-MAD relaxed them, and then, with every mass set to 25 u, melted the middle of the stack at 5000 K, held it at 3200 K for 4.5 ps, cooled it to 1400 K in 9 ps and then to 100 K, and relaxed it. r²SCAN in our DFT code at 500 eV (PAW, Γ point, dipole correction) then relaxed it for up to 12 steps, towards 0.12 eV/Å. Atoms tagged 0 stayed where the potentials put them, and those tagged 2 moved as one body. The undoped stacks' and crystalline oxides' values were calculated beforehand in our DFT code, with the same PAW files. A threshold shift is the vacuum step of a blank, which is the same stack with a layer of HfO₂, less this stack's. The learned potential is poor for open 4f shells, so it melted Y in place of Ho, and only the DFT relaxation tells the two apart. There Ho is trivalent, with its 4f electrons held in the core, so their levels are left out of the gap.", "check_against_measurements": "This method missed its check: for six elements, differences between mean shifts were 0.32 V off, where 0.25 was allowed and predicting no change gives 0.44. That supports a large change's direction, and not its size. The other quantities are unchecked. No measured shift was compared for Ho. No measured shift was compared for Tl.", "limits": "There is no silicon channel, gate metal or fixed charge, and the layer was put at the interface by hand. The potentials have no explicit long-range electrostatics. PET-MAD's energies favour large dipoles more than r²SCAN's do, so it probably exaggerates differences between layers. The slab's free faces can set its gap. The melt's height is fixed by an assumed volume for each oxide, which the added thickness mostly repeats.", "note": "This is one small glass. Its step scatters from glass to glass by 0.6 to 1.2 V, depending on the layer, so only the mean of many is a prediction. A state's shares are as our DFT code divides it among the atoms, and another division would give other shares.", "caution": "Some of these results are doubtful; see the notes after them.", "zero_of_the_shifts": "The blank only adds HfO₂ to HfO₂, which should shift nothing, yet its vacuum step lies 0.26 ± 0.05 V from that of the stack with no layer, for an unknown cause. So the zero of these shifts is unsure by about that much, and those from the blank were mostly more negative than the measured ones.", "threshold_shift_of_all_cells_V": {"mean": -0.807, "standard_error": 0.076, "cells": 126, "mean_from_the_stack_with_no_layer": -0.536}, "r2SCAN": {"vacuum_step_hafnia_less_silica_eV": -1.828, "slab_gap_eV": 3.481, "highest_filled_state_shares": {"Si": 0.01, "O": 0.71, "Hf": 0.01, "Tl": 0.25, "Ho": 0.02}, "lowest_empty_state_shares": {"Si": 0.0, "O": 0.4, "Hf": 0.6, "Tl": 0.0, "Ho": 0.0}, "threshold_shift_V": 0.033, "largest_force_left_eV_per_angstrom": 0.145, "dopants": {"Ho": {"effective_coordination_number": 5.26, "oxygen_bond_angstrom": 2.25, "share_of_its_oxygens_on_Si": 0.22, "share_of_its_oxygens_on_Hf": 0.72}, "Tl": {"effective_coordination_number": 2.54, "oxygen_bond_angstrom": 2.605, "share_of_its_oxygens_on_Si": 0.62, "share_of_its_oxygens_on_Hf": 0.38}}, "Si_O_Si_bridges": 44, "oxygens_on_one_Si": 8, "O_O_bonds": 0}, "structure_from_the_learned_potentials": {"cell_angstrom": [10.5, 10.5, 29.0], "elements": "Si O O Si O O Si O O O O O O O O O O O Si Si O Si O O O O Si Si O O Si O O Si Si O Si O Si Si O O O O Si Si O O O O O O O Si Si O O O Si Si Si O O Si O O O Si O O O Si O O O O Hf O O O O Hf O O O O Hf O O O O O O Hf O Hf O O Hf O O O O Hf Hf Hf Hf Hf O Hf Hf Hf Hf O Hf Hf Hf O Hf O O O O Hf O Hf O O O O O O O O O O Hf O O Hf O Hf O O Tl Ho Tl O Ho O O O Ho Ho O O Tl O O Tl", "tags": "0010011010001101100100001001101110110010011110000110110111001001011101011112112111121122221212222122122211212111212211221112211122121222112221121111111111111111", "positions_angstrom": [[9.808, 4.388, 5.944], [6.827, 3.411, 7.738], [9.932, 6.585, 11.993], [0.954, 9.727, 6.392], [6.502, 7.398, 5.396], [5.112, 6.87, 9.691], [2.979, 4.481, 9.091], [2.878, 5.903, 8.3], [8.627, 7.446, 9.736], [0.759, 0.532, 5.406], [5.803, 4.938, 5.948], [9.678, 7.114, 7.4], [7.239, 5.978, 11.555], [4.256, 0.589, 11.39], [9.866, 4.404, 7.559], [3.078, 8.342, 9.197], [10.072, 1.446, 11.956], [4.779, 7.23, 7.233], [6.358, 0.833, 6.38], [9.232, 1.871, 10.612], [8.28, 4.0, 5.55], [10.03, 7.358, 5.836], [0.396, 3.266, 5.452], [7.738, 0.859, 7.278], [6.076, 4.44, 10.128], [0.888, 8.255, 5.71], [6.811, 3.658, 6.142], [10.012, 6.865, 10.408], [2.049, 9.872, 11.062], [4.859, 0.7, 7.096], [0.124, 4.129, 8.931], [2.642, 7.246, 11.606], [5.428, 2.749, 12.136], [3.263, 0.778, 7.53], [5.792, 3.299, 8.999], [2.98, 4.781, 10.688], [3.914, 7.117, 8.576], [10.159, 9.804, 7.414], [5.688, 1.372, 11.28], [6.037, 6.415, 6.591], [4.265, 3.652, 8.557], [8.554, 4.87, 13.522], [5.88, 1.849, 9.694], [1.653, 3.733, 8.649], [3.231, 5.746, 11.993], [0.844, 1.93, 6.257], [7.196, 6.24, 7.75], [6.655, 10.052, 5.399], [10.175, 5.834, 5.27], [2.005, 2.021, 11.373], [10.496, 5.496, 9.755], [2.39, 1.992, 6.82], [0.6, 8.013, 10.129], [2.819, 0.771, 10.716], [7.415, 8.677, 5.793], [6.799, 0.431, 11.894], [0.213, 5.854, 14.432], [3.04, 0.947, 9.121], [9.21, 0.554, 7.926], [8.287, 7.394, 8.168], [0.821, 2.416, 12.442], [6.299, 2.237, 5.535], [8.869, 8.301, 5.149], [2.123, 8.348, 10.528], [10.222, 1.77, 7.456], [10.129, 2.934, 9.835], [8.028, 2.79, 11.13], [5.855, 5.949, 10.772], [7.6, 8.695, 7.435], [9.019, 0.634, 9.555], [2.43, 9.941, 7.06], [10.03, 5.381, 13.072], [6.567, 2.367, 19.544], [7.06, 3.068, 14.105], [6.293, 5.293, 20.187], [6.32, 8.91, 23.84], [2.809, 4.465, 18.336], [4.174, 3.03, 18.723], [2.822, 8.912, 23.842], [7.458, 2.676, 16.721], [6.323, 5.161, 16.034], [7.908, 4.166, 15.477], [3.0, 4.666, 16.379], [4.567, 6.507, 21.838], [1.363, 3.099, 18.935], [4.629, 0.232, 17.935], [4.565, 2.509, 23.414], [9.818, 6.471, 23.799], [1.068, 9.231, 22.029], [2.818, 3.657, 23.851], [4.864, 5.86, 12.075], [6.316, 1.216, 23.785], [5.969, 8.212, 16.481], [2.819, 10.346, 22.308], [1.061, 1.261, 21.829], [6.32, 10.347, 22.312], [4.564, 1.256, 21.828], [8.255, 5.071, 18.134], [9.82, 10.351, 22.315], [9.82, 8.914, 23.846], [9.85, 5.131, 20.215], [4.57, 9.229, 22.023], [8.069, 1.26, 21.832], [4.57, 7.763, 23.418], [0.942, 1.174, 19.535], [8.025, 0.982, 19.697], [1.066, 2.509, 23.419], [2.814, 9.455, 17.956], [6.313, 3.658, 23.841], [10.05, 4.085, 18.287], [8.146, 6.38, 19.71], [7.054, 3.973, 12.275], [8.071, 7.763, 23.419], [2.866, 5.639, 20.104], [6.317, 5.097, 22.318], [2.817, 5.098, 22.324], [4.79, 6.748, 19.791], [6.674, 7.679, 19.297], [1.069, 7.765, 23.424], [9.817, 1.218, 23.789], [4.577, 5.716, 18.11], [9.596, 7.628, 19.345], [9.562, 10.18, 15.282], [9.819, 5.101, 22.325], [8.072, 6.509, 21.837], [0.856, 6.81, 19.728], [1.782, 8.385, 19.232], [6.265, 10.412, 20.174], [8.069, 3.983, 22.032], [8.073, 9.232, 22.026], [9.977, 3.581, 16.297], [2.819, 6.47, 23.795], [7.83, 10.446, 17.96], [2.814, 1.216, 23.78], [1.068, 3.984, 22.037], [6.322, 6.467, 23.789], [6.122, 9.248, 18.088], [9.491, 2.158, 18.775], [4.564, 3.98, 22.026], [8.067, 2.511, 23.419], [9.816, 3.66, 23.851], [4.722, 1.328, 19.642], [2.825, 0.453, 20.055], [1.065, 6.512, 21.841], [9.167, 7.963, 16.1], [4.512, 6.622, 16.088], [8.249, 9.4, 12.761], [4.352, 8.478, 18.992], [1.535, 4.222, 14.869], [0.34, 4.025, 12.484], [1.3, 2.171, 13.958], [2.806, 5.228, 13.424], [9.196, 1.217, 16.618], [6.206, 4.006, 18.117], [9.842, 0.101, 20.242], [0.974, 5.565, 18.112], [1.31, 9.982, 14.383], [1.213, 0.33, 17.775], [3.019, 8.255, 16.459], [5.165, 1.64, 14.449]]}, "structure_after_r2SCAN": {"cell_angstrom": [10.5, 10.5, 29.0], "elements": "Si O O Si O O Si O O O O O O O O O O O Si Si O Si O O O O Si Si O O Si O O Si Si O Si O Si Si O O O O Si Si O O O O O O O Si Si O O O Si Si Si O O Si O O O Si O O O Si O O O O Hf O O O O Hf O O O O Hf O O O O O O Hf O Hf O O Hf O O O O Hf Hf Hf Hf Hf O Hf Hf Hf Hf O Hf Hf Hf O Hf O O O O Hf O Hf O O O O O O O O O O Hf O O Hf O Hf O O Tl Ho Tl O Ho O O O Ho Ho O O Tl O O Tl", "tags": "0010011010001101100100001001101110110010011110000110110111001001011101011112112111121122221212222122122211212111212211221112211122121222112221121111111111111111", "positions_angstrom": [[9.808, 4.388, 5.944], [6.827, 3.411, 7.738], [10.008, 6.547, 12.016], [0.954, 9.727, 6.392], [6.502, 7.398, 5.396], [5.11, 6.839, 9.691], [2.988, 4.49, 9.102], [2.878, 5.903, 8.3], [8.648, 7.44, 9.735], [0.759, 0.532, 5.406], [5.803, 4.938, 5.948], [9.678, 7.114, 7.4], [7.288, 5.956, 11.519], [4.229, 0.635, 11.425], [9.866, 4.404, 7.559], [3.086, 8.34, 9.212], [10.029, 1.42, 11.919], [4.779, 7.23, 7.233], [6.358, 0.833, 6.38], [9.234, 1.863, 10.56], [8.28, 4.0, 5.55], [10.03, 7.358, 5.836], [0.396, 3.266, 5.452], [7.738, 0.859, 7.278], [6.068, 4.424, 10.136], [0.888, 8.255, 5.71], [6.811, 3.658, 6.142], [10.023, 6.844, 10.422], [2.061, 9.856, 11.08], [4.859, 0.7, 7.096], [0.138, 4.125, 8.921], [2.662, 7.246, 11.634], [5.482, 2.758, 12.198], [3.263, 0.778, 7.53], [5.789, 3.296, 9.0], [3.001, 4.792, 10.702], [3.914, 7.117, 8.576], [10.159, 9.804, 7.414], [5.667, 1.394, 11.297], [6.037, 6.415, 6.591], [4.265, 3.652, 8.557], [8.556, 4.907, 13.512], [5.843, 1.849, 9.708], [1.667, 3.737, 8.652], [3.272, 5.751, 12.011], [0.844, 1.93, 6.257], [7.196, 6.24, 7.75], [6.655, 10.052, 5.399], [10.175, 5.834, 5.27], [1.956, 2.013, 11.265], [10.488, 5.474, 9.766], [2.39, 1.992, 6.82], [0.615, 7.99, 10.145], [2.814, 0.757, 10.702], [7.415, 8.677, 5.793], [6.748, 0.419, 11.933], [0.26, 5.7, 14.466], [3.06, 0.915, 9.118], [9.21, 0.554, 7.926], [8.287, 7.394, 8.168], [0.813, 2.343, 12.382], [6.299, 2.237, 5.535], [8.869, 8.301, 5.149], [2.137, 8.331, 10.542], [10.222, 1.77, 7.456], [10.161, 2.91, 9.81], [8.001, 2.781, 10.972], [5.883, 5.938, 10.776], [7.6, 8.695, 7.435], [9.018, 0.6, 9.548], [2.43, 9.941, 7.06], [10.061, 5.326, 13.081], [6.829, 1.777, 19.232], [7.587, 2.682, 13.831], [6.549, 4.707, 19.88], [6.581, 8.315, 23.536], [3.073, 3.868, 18.059], [4.434, 2.446, 18.452], [3.083, 8.318, 23.538], [7.616, 2.182, 16.431], [6.471, 4.623, 15.788], [8.176, 3.792, 15.329], [3.247, 4.09, 16.113], [4.827, 5.912, 21.534], [1.609, 2.498, 18.64], [4.884, -0.349, 17.633], [4.826, 1.914, 23.11], [10.079, 5.876, 23.495], [1.329, 8.637, 21.725], [3.079, 3.063, 23.548], [4.901, 5.877, 12.087], [6.577, 0.621, 23.481], [6.142, 7.625, 16.18], [3.08, 9.752, 22.004], [1.322, 0.666, 21.525], [6.581, 9.752, 22.008], [4.825, 0.662, 21.524], [8.488, 4.507, 17.809], [10.081, 9.756, 22.011], [10.081, 8.32, 23.543], [10.087, 4.514, 19.912], [4.83, 8.635, 21.719], [8.33, 0.665, 21.529], [4.831, 7.168, 23.114], [1.202, 0.568, 19.217], [8.277, 0.386, 19.381], [1.327, 1.914, 23.115], [3.091, 8.853, 17.688], [6.574, 3.063, 23.538], [10.304, 3.505, 18.054], [8.394, 5.81, 19.397], [7.129, 3.908, 12.244], [8.332, 7.168, 23.115], [3.122, 5.029, 19.825], [6.578, 4.503, 22.014], [3.078, 4.504, 22.02], [5.043, 6.168, 19.484], [6.936, 7.083, 18.954], [1.33, 7.17, 23.12], [10.077, 0.624, 23.485], [4.794, 5.152, 17.816], [9.872, 7.04, 19.127], [9.712, 9.81, 14.892], [10.079, 4.506, 22.021], [8.333, 5.914, 21.533], [1.13, 6.213, 19.439], [2.087, 7.767, 18.985], [6.537, 9.819, 19.868], [8.33, 3.388, 21.728], [8.334, 8.637, 21.722], [10.17, 3.115, 16.048], [3.08, 5.875, 23.491], [8.06, 9.909, 17.606], [3.075, 0.621, 23.476], [1.329, 3.39, 21.733], [6.583, 5.872, 23.485], [6.369, 8.661, 17.757], [9.738, 1.562, 18.439], [4.825, 3.385, 21.723], [8.328, 1.917, 23.115], [10.077, 3.065, 23.547], [4.987, 0.732, 19.339], [3.086, -0.14, 19.763], [1.325, 5.917, 21.537], [9.337, 7.627, 15.878], [4.676, 6.017, 15.732], [8.492, 9.373, 12.403], [4.64, 7.928, 18.747], [1.604, 4.02, 14.771], [0.35, 3.958, 12.49], [1.351, 2.026, 13.852], [2.882, 5.222, 13.456], [9.303, 0.792, 16.288], [6.411, 3.448, 17.855], [10.095, -0.478, 19.935], [1.231, 4.968, 17.812], [1.572, 9.766, 14.269], [1.509, -0.291, 17.485], [3.236, 7.627, 16.226], [5.805, 1.062, 14.347]]}, "notes_on_the_results": {"known_limit": "Where our DFT code holds a lanthanide's 4f shell in the core, it uses pslibrary's PAW files with an added f projector. That projector was set by agreement with VASP, so a repeat in VASP isn't wholly independent. "}, "run_times": ["melt and quench of 2 cells with the learned potential PET-MAD, 64 runs (160 atoms): 2,707 to 10,926 s each on 4 vCPUs (AMD EPYC, Intel Xeon).", "r²SCAN relaxation in our DFT code, 126 runs (160 atoms): 123 to 1,698 s each on 16 vCPUs (AMD EPYC, Intel Xeon).", "HSE06 single point in our DFT code, 4 runs (160 atoms): 469 to 783 s each on 16 vCPUs (AMD EPYC, Intel Xeon)."]}